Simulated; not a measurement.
{"formula": "SbO2F", "space_group": "Cc", "property": "Seebeck coefficient against doping and temperature", "of": {"carriers": "electrons"}, "method": {"name": "Boltzmann equation at a constant relaxation time, on HSE06's bands with spin–orbit coupling, as our own script fitted them to its levels and r²SCAN's", "program": "The DFT code and BoltzTraP2 26.3.1", "known_error": "In our only tests with gaps over 1 eV in r²SCAN, on three oxides and TiCoSb, whose gaps reach 2.2 eV, it fell short of all 14 measured coefficients, typically by a third."}, "notes": ["BoltzTraP2 interpolated the bands from 239 k-points that symmetry leaves distinct, and misses further points near the edges by about 1 meV.", "Each mass is that of one parabolic band with as many electrons and the same conductivity or Seebeck coefficient.", "The values without an axis are for grains of all orientations side by side. In so low a symmetry the axes are the conductivity's principal ones, which are found anew at each doping and temperature.", "While one sign of carrier conducts, the coefficient depends on how the relaxation time changes with energy, and not on its length. The second set of values has scattering in proportion to the density of states, which in doped crystals missed measurements by more, nearly always falling short, and sometimes had the wrong sign.", "The highest power factor is sought among the dopings of 10¹⁷ to 10²¹ per cm³ that give the coefficient the carriers' own sign, and leave the Fermi level within 0.5 eV of the gap.", "Doping only moves the Fermi level in the static crystal's bands, which is crude at 10²¹ per cm³. Phonon drag and polarons are left out, and whether the crystal can be so doped or so heated isn't calculated.", "The remaining notes are on the crystal's structure and ground state.", "The gap in r²SCAN is typically 20 to 30% too narrow, by our tests."], "caution": "Some of these results are doubtful; see the notes after them.", "values": {"net_doping_per_cm3": [1e+18, 1e+19, 1e+20, 1e+21], "seebeck_coefficient_microvolt_per_K": {"300 K": [-394, -204, -65, null], "600 K": [-485, -290, -119, null], "900 K": [-539, -343, -161, null]}, "seebeck_coefficient_with_scattering_by_density_of_states_microvolt_per_K": {"300 K": [-346, -162, -40, null], "600 K": [-435, -242, -81, null], "900 K": [-488, -292, -116, null]}, "seebeck_coefficient_by_axis_microvolt_per_K": {"best conducting": {"300 K": [-395, -205, -65, null], "600 K": [-486, -291, -120, null], "900 K": [-541, -345, -163, null]}, "second": {"300 K": [-394, -204, -64, null], "600 K": [-484, -288, -117, null], "900 K": [-537, -341, -159, null]}, "third": {"300 K": [-394, -204, -64, null], "600 K": [-485, -289, -118, null], "900 K": [-539, -342, -160, null]}}, "conductivity_over_relaxation_time_1e18_per_ohm_m_s": {"300 K": [0.06, 0.6, 5.7, null], "600 K": [0.058, 0.58, 5.5, null], "900 K": [0.056, 0.56, 5.4, null]}, "conductivity_over_relaxation_time_by_axis_1e18_per_ohm_m_s": {"best conducting": {"300 K": [0.072, 0.72, 6.8, null], "600 K": [0.07, 0.7, 6.7, null], "900 K": [0.068, 0.68, 6.6, null]}, "second": {"300 K": [0.057, 0.56, 5.3, null], "600 K": [0.054, 0.54, 5.1, null], "900 K": [0.052, 0.52, 5.0, null]}, "third": {"300 K": [0.052, 0.52, 4.9, null], "600 K": [0.05, 0.5, 4.8, null], "900 K": [0.048, 0.48, 4.6, null]}}, "fermi_level_above_the_conduction_band_bottom_eV": {"300 K": [-0.05, 0.02, 0.16, null], "600 K": [-0.16, -0.04, 0.15, null], "900 K": [-0.29, -0.11, 0.12, null]}, "conductivity_mass_in_electron_masses": {"300 K": [0.47, 0.47, 0.5, null], "600 K": [0.48, 0.49, 0.51, null], "900 K": [0.5, 0.5, 0.52, null]}, "seebeck_mass_in_electron_masses": {"300 K": [0.46, 0.46, 0.47, null], "600 K": [0.47, 0.47, 0.48, null], "900 K": [0.48, 0.48, 0.49, null]}, "highest_power_factor_over_relaxation_time_1e10_W_per_m_K2_s": {"300 K": 2.8, "600 K": 7.9, "900 K": 14}, "doping_at_that_power_factor_per_cm3": {"300 K": 3e+19, "600 K": 8e+19, "900 K": 2e+20}, "seebeck_coefficient_at_that_power_factor_microvolt_per_K": {"300 K": -130, "600 K": -131, "900 K": -133}, "gap_of_these_bands_eV": 3.23}, "structure": {"cell": {"a": 8.618, "b": 5.17, "c": 5.468, "beta": 124.58}, "sites": [["Sb", "4a", 0, 0.2185, 0], ["O", "4a", 0.0665, 0.0781, 0.7489], ["O", "4a", 0.2403, 0.3804, 0.2622], ["F", "4a", 0.4315, 0.0559, 0.7495]], "relaxed_in": "r²SCAN", "starting_structure": "a calculated one from the Materials Project"}, "ground_state": {"method": "r²SCAN", "program": "dft", "energy_above_hull_meV_per_atom": 24, "magnetic_order": "none"}, "notes_on_the_results": {"notes": ["The bands are r²SCAN's, corrected by a fit to HSE06's own levels at 63 k-points. Near the edges the fit misses a point that is left out of it by about 5 meV, on average.", "The bands have a gap of 3.23 eV, against a gap of 2.19 eV in r²SCAN with spin–orbit coupling.", "Within 0.3 eV of their bottom, the conduction bands have minima at Γ (one valley).", "A null Seebeck coefficient at one doping is where the Fermi level would lie over 0.5 eV beyond the gap, which wasn't calculated.", "The remaining notes are on the crystal's structure and ground state.", "The crystal lies 24 meV per atom above another structure of this formula, one from our own calculations in space group P2_1/c, whose strongest bonds, judged by their lengths, form layers."]}, "run_times": {"this_property": ["r²SCAN+SOC single point with band energies, 5 runs (8 atoms, 100 k-points): from 6 s (bands at 20 k-points) to 14 s (bands at 25 k-points) on 16 vCPUs, summing to 50 s.", "Gaussian-process model of a hybrid's correction to the bands, 3 runs: 2 to 3 s each on 4 vCPUs (Intel Xeon), summing to 7 s.", "HSE06+SOC single point with band energies, 2 runs (8 atoms, 60 k-points, light settings): 53 s (bands at 24 k-points) and 53 s (bands at 19 k-points) on 16 vCPUs (AMD EPYC).", "BoltzTraP2, band interpolation and Boltzmann transport (8 atoms, 14 bands, 239 irreducible k-points): 13 s on 4 vCPUs (Intel Xeon).", "BoltzTraP2, band interpolation and search for valleys (8 atoms, 14 bands, 239 irreducible k-points): 5 s on 4 vCPUs (Intel Xeon).", "Together these used 43 vCPU-minutes."]}}